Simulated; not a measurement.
{"formula": "BaPd2Ag", "space_group": "R-3m", "property": "relaxed structure and formation energy", "method": {"name": "r²SCAN", "program": "dft", "known_error": "On alloys and other crystals with few anions or none in our tests, it missed measured formation enthalpies by 0.05 eV per atom and volumes by 1.5% on average. Its competing phases and elements may have used any of our builds. Put on one zero, their energies agreed within 0.13 meV per atom in nine of ten, but about one magnetic run in fifty ended in another state."}, "notes": ["A learned potential took the relaxation's first steps, and DFT finished it. No distortion of lower symmetry was looked for, except any that an order of spins or orbitals brings, so the crystal may be unstable against one.", "The hull is built from a list of measured and predicted phases of these elements, in the same method. Most of those were relaxed by a learned potential and then loosely by DFT, which in a few left the potential's cell as it was.", "In our tests the cohesive energies of 22 transition metals missed by 0.4 eV per atom on average, and a compound carries its elements' errors in proportion.", "The states at the Fermi level are averaged over about 0.1 eV.", "The formation energy is relative to bcc Ba, fcc Pd (ferromagnetic in r²SCAN, unlike the real metal; the moments lower that metal by about 10 meV per Pd atom) and fcc Ag.", "Our list of phases has no other structure of this formula, so none was compared."], "structure": {"cell": {"a": 4.671, "c": 15.827}, "sites": [["Ba", "3a", 0, 0, 0], ["Pd", "6c", 0, 0, 0.1892], ["Ag", "3b", 0, 0, 0.5]], "relaxed_in": "r²SCAN", "before_relaxation": {"source": "a calculated one from the Alexandria database", "space_group": "R-3m", "cell": {"a": 4.722, "c": 15.98}, "sites": [["Ba", "3a", 0, 0, 0], ["Pd", "6c", 0, 0, 0.1906], ["Ag", "3b", 0, 0, 0.5]]}}, "values": {"formation_energy_eV_per_atom": -0.411, "energy_above_hull_meV_per_atom": 87, "cohesive_energy_eV_per_atom": 3.69, "band_gap_eV": 0.0, "states_at_fermi_level_per_eV_per_atom": 0.32, "unenhanced_sommerfeld_coefficient_mJ_per_K2_per_mol_of_atoms": 0.76, "density_g_per_cm3": 7.63, "volume_Å3_per_atom": 24.92, "magnetic_order": "none", "dimensions_of_bonding": 3, "is_polar": false, "nearest_neighbours_Å": {"Pd–Ag": 2.72, "Ba–Pd": 2.99}, "neighbours": {"Ba": "8 Pd (2 at 2.99 and 6 at 3.53 Å, the nearest two 180° apart) and 6 Ag at 3.77 Å", "Pd": "3 Ag at 2.72 Å, 3 Pd at 2.79 Å and 4 Ba (1 at 2.99 and 3 at 3.53 Å)", "Ag": "6 Pd at 2.72 Å and 6 Ba at 3.77 Å [distorted icosahedron]"}, "lowest_mixture_of_other_formulas": [{"formula": "BaPd2", "space_group": "Fd-3m", "share_of_atoms": 0.375, "formation_energy_eV_per_atom": -0.648, "structure_is_from": "the Materials Project"}, {"formula": "Ba3Pd5Ag10", "space_group": "Amm2", "share_of_atoms": 0.375, "formation_energy_eV_per_atom": -0.33, "structure_is_from": "our own calculations"}, {"formula": "Ba3Pd7Ag2", "space_group": "R-3m", "share_of_atoms": 0.25, "formation_energy_eV_per_atom": -0.526, "structure_is_from": "Alexandria"}], "energy_above_that_mixture_meV_per_atom": 87}, "notes_on_the_results": {"notes": ["No lower state came from starting with parallel spins."]}, "run_times": {"relaxation_and_ground_state": ["The learned potential PET-MAD, first guess at the structure, which DFT may not use (4 atoms): 12 s on 4 vCPUs (AMD EPYC).", "r²SCAN single point, 4 runs (4 atoms): from 4 s (320 k-points, light settings) to 10 s (320 k-points, spin-polarised, light settings) on 4 vCPUs (Intel Xeon), summing to 29 s.", "r²SCAN relaxation (4 atoms, 448 k-points, 5 steps): 16 s on 4 vCPUs (Intel Xeon).", "r²SCAN relaxation (4 atoms, 1,960 k-points, 5 steps): 15 s on 16 vCPUs (Intel Xeon).", "r²SCAN single point with band energies (4 atoms, 675 k-points, bands at 208 k-points): 21 s on 4 vCPUs (Intel Xeon).", "Together these used 9.2 vCPU-minutes."]}}